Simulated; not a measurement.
{"formula": "Bi2Pt2O7", "space_group": "Fd-3m", "property": "point defect", "of": {"defect": "Pr on Bi's site"}, "method": {"name": "r²SCAN supercell at one k-point, searched from several starting structures in PBEsol, corrected for its size, and set against HSE06's band edges, with the 4f electrons of Pr held in the core, as many as Pr³⁺ has", "program": "VASP 6.6.1, with our DFT code for the band edges and the permittivity, and pydefect 0.10.1 for the correction", "known_error": "This sort of defect wasn't checked systematically, but donors' levels deeper than 0.1 eV were 0.4 eV from measured ones on average, and anion vacancies' 0.6 eV; any level at which the 4f shell of Pr gains or loses an electron is missing, and so is any charge that needs one; formation energies were 0.5 eV off for Schottky and Frenkel pairs, nearly all in halides, and a like calculation of neutral oxygen vacancies was 0.8 eV off."}, "notes": ["The 4f electrons of Pr are held in the core, so any band edge, level or trapping that they would bring is left out.", "An electron that might trap itself beside it wasn't sought. Only the nearest neighbours are listed, so longer bonds may be left out.", "The remaining notes are on the crystal's structure and ground state.", "The ground state's two gaps alone don't show whether spin–orbit coupling has inverted the bands.", "With spin–orbit coupling a gap in r²SCAN is usually too narrow, unless the bands are inverted, so it needn't be nearer the real one than the gap without."], "caution": "The crystal's structure or ground state is in some doubt; see the notes after the results.", "values": {"host_band_gap_eV": 2.09, "stable_charges": [0], "transition_levels": [], "formation_energy_with_fermi_level_at_valence_band_top_eV": {"0": 0.01}, "formation_energy_with_fermi_level_in_mid_gap_eV": 0.01, "growth_for_these_energies": {"chemical_potentials_from_elements_at_0_K_eV": {"Pr": -7.74, "Bi": -1.58}, "in_equilibrium_with": ["the phases into which the crystal would decompose, in its place", "solid Bi₂O₃ from the Materials Project", "solid BiPt₂O₄ from our own calculations", "solid Bi₃Pt₃O₁₁ from the Materials Project", "solid PrPt₂O₄ (structure by analogy)"]}}, "structure": {"origin_choice": 2, "cell": {"a": 10.423}, "sites": [["Bi", "16c", 0, 0, 0], ["Pt", "16d", 0.5, 0.5, 0.5], ["O", "8a", 0.125, 0.125, 0.125], ["O", "48f", 0.4183, 0.125, 0.125]], "relaxed_in": "r²SCAN", "starting_structure": "a calculated one from the Materials Project"}, "ground_state": {"method": "r²SCAN", "program": "our DFT code", "energy_above_hull_meV_per_atom": 11, "magnetic_order": "none"}, "notes_on_the_results": {"notes": ["Charges from +2 to −2 were calculated, in a supercell of 88 atoms whose images lie 10.4 Å apart. There, at one mean-value k-point, away from Γ, VASP relaxed 15 defect structures with PBEsol, and then, with r²SCAN, the best at each charge that the defect held. A relaxation stops, often at its first step in the second functional, once it is predicted to gain under 4 meV more in the first or 8 meV in the second, and that gain is counted. One that runs out of steps may have up to 50 meV left. The size correction (after Kumagai and Oba) uses a static permittivity of 34.", "Aligned by the mean electrostatic potential, HSE06's valence-band top lies 0.71 eV below r²SCAN's, and its conduction-band bottom 0.39 eV above r²SCAN's, whose gap is 0.99 eV with the supercell's settings. These values leave out spin–orbit coupling, which narrows the ground state's gap by 0.25 eV. Unless it is said below, a deep level stays put while those edges move, so its depth changes by that edge's shift.", "The defect is neutral at every Fermi level, with no level in the gap.", "At a charge of 0, it has 8 O at 2.28 to 2.53 Å, where Bi had 8 O at 2.26 to 2.54 Å.", "By these energies the crystal can't form from O₂ at 1000 K and 1 bar (−1.10 eV for O), so, of the growths that its competing phases allow, the one that needs the least of that gas is taken, whether or not it is the best. The competing phases have Pr only as trivalent, so a real phase with another valence could raise the defect's least cost. These energies put the crystal 11 meV per atom above its competing phases of other formulas, which is within the functional's error, so it is taken as level with them, which narrows the chemical potentials' range or fixes them.", "The remaining notes are on the crystal's structure and ground state.", "In our tests on compounds of Rh, Ir, Pd, Pt or Au with oxygen or a halogen, so narrow a gap in r²SCAN was typically 45 to 65% narrower than HSE06's, which may itself be too wide."]}, "run_times": {"this_property": ["Our DFT code, HSE06 single point (22 atoms, 4×4×4 k-mesh): 23 s on 16 vCPUs (AMD EPYC).", "Our DFT code, r²SCAN single point with band energies (22 atoms, 4×4×4 k-mesh, bands at 4 k-points): 14 s on 4 vCPUs (Intel Xeon).", "Our DFT code, r²SCAN DFPT Γ-point phonons, permittivity and Born charges with their ground state (22 atoms, 5×5×5 k-mesh, further k-points of its own for the field's response): 86 s on 16 vCPUs (AMD EPYC).", "Our DFT code, r²SCAN DFPT Γ-point phonons with their ground state (22 atoms, 7×7×7 k-mesh): 2.9 min on 16 vCPUs (AMD EPYC).", "pydefect, finite-size charge corrections, 12 runs: 2 to 3 s each on 4 vCPUs (AMD EPYC), summing to 30 s.", "Its runs, timed or not, include those on the perfect crystal, and any on an element, but not those behind its hull of competing phases."]}}